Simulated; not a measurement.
{"formula": "SmYO2(O2)", "space_group": "Cm", "property": "effective masses", "method": {"name": "r²SCAN without spin–orbit coupling or phonons, as the bare bands' conductivity masses, averaged over each edge's carriers at 300 K", "program": "Our DFT code and BoltzTraP2 26.3.1", "known_error": "We have no test with 4f electrons in the core, and in our tests against HSE06 with spin–orbit coupling, r²SCAN's mean masses were 8% off for the electrons of 12 semiconductors and 13% off for the holes of nine, which were mostly too light."}, "notes": ["A carrier's mass is the harmonic mean over directions.", "The distance to the next band is the least at one k-point, among the states within 0.1 eV of the edge.", "Real 4f levels, which are left out, can lie within the gap, and then take the place of a band edge.", "Coordinates of k are in the reciprocal axes of the conventional cell.", "The remaining notes are on the crystal's structure and ground state.", "Sm is calculated as trivalent, with its 4f electrons held in the core, so their moment and levels are left out. Its PAW file is pslibrary's, regenerated with an added f projector that was set by agreement with VASP.", "Sm's empty 4f level may really lie below the conduction band, and narrow the gap.", "The gap in r²SCAN is usually too narrow, unless a real 4f level lies inside it."], "caution": "Some of these results are doubtful; see the notes after them.", "structure": {"cell": {"a": 6.583, "b": 3.886, "c": 6.316, "beta": 97.91}, "sites": [["Sm", "2a", 0, 0, 0], ["Y", "2a", 0.3931, 0, 0.4605], ["O", "2a", 0.0476, 0, 0.3797], ["O", "2a", 0.3482, 0, 0.0937], ["O", "2a", 0.6153, 0, 0.7934], ["O", "2a", 0.7808, 0, 0.6552]], "relaxed_in": "r²SCAN", "starting_structure": "a calculated one from the Alexandria database"}, "values": {"electron_mass_mₑ": 1.3, "electron_masses_by_direction_mₑ": {"along [10−1]": 0.64, "along b": 1.7, "along [101]": 9.7}, "electron_density_of_states_mass_mₑ": 2.8, "effective_density_of_conduction_states_at_300_K_per_cm3": 1.2e+20, "conduction_bottom_at": "zone-boundary point k = (0, 0, 0.5)", "distance_to_the_next_conduction_band_eV": 0.57, "hole_mass_mₑ": 1.5, "hole_masses_by_direction_mₑ": {"along b": 0.99, "at 11° from the normal to the bc plane": 1.4, "at 11° from c": 3.2}, "hole_density_of_states_mass_mₑ": 3.0, "effective_density_of_valence_states_at_300_K_per_cm3": 1.3e+20, "valence_top_at": "zone-boundary point k = (0.5, 0.5, −0.5)", "distance_to_the_next_valence_band_eV": 0.55}, "ground_state": {"method": "r²SCAN", "program": "our DFT code", "energy_above_hull_meV_per_atom": 6, "magnetic_order_without_4f_moments": "none"}, "notes_on_the_results": {"notes": ["HSE06 puts the conduction bottom near k = (1.01, 0.29, −0.48), so the electrons' masses may differ from these."]}, "run_times": {"this_property": ["Our DFT code, r²SCAN single point with band energies, 6 runs (6 atoms, 108 k-points): from 11 s (bands at 184 k-points) to 30 s (bands at 320 k-points) on 4 vCPUs (Intel Xeon), summing to 2.0 min.", "BoltzTraP2, band interpolation and Boltzmann transport (6 atoms, 4 bands, 701 irreducible k-points): 18 s on 4 vCPUs (AMD EPYC).", "Together these used 9.3 vCPU-minutes."]}}